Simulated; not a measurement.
{"formula": "Hf3TaMn8", "space_group": "P1", "property": "relaxed structure and formation energy", "method": {"name": "r²SCAN", "program": "dft", "known_error": "On magnetic metals in our tests, it missed measured formation enthalpies by 0.08 eV per atom and volumes by 2% on average. Its competing phases and elements may have used any of our builds. Put on one zero, their energies agreed within 0.13 meV per atom in nine of ten, but about one magnetic run in fifty ended in another state."}, "notes": ["A learned potential took the relaxation's first steps, and DFT finished it. No distortion of lower symmetry was looked for, except any that an order of spins or orbitals brings, so the crystal may be unstable against one.", "The values with spin–orbit coupling rest on a further run, with no atom moved and the spins started along c. All the others leave it out.", "The hull is built from a list of measured and predicted phases of these elements, in the same method. Most of those were relaxed by a learned potential and then loosely by DFT, which in a few left the potential's cell as it was.", "In our tests the cohesive energies of 22 transition metals missed by 0.4 eV per atom on average, and a compound carries its elements' errors in proportion.", "The states at the Fermi level are averaged over about 0.1 eV.", "A label such as Hf1 counts that element's sites, in the structure's order.", "The formation energy is relative to hcp Hf, bcc Ta and antiferromagnetic δ-Mn (lower in r²SCAN than its usual form).", "Our list of phases has no other structure of this formula, so none was compared.", "r²SCAN can give a metal moments that are too large, or that the real one lacks, and can choose the wrong order.", "r²SCAN's large moments on Mn made several metals' volumes over 5% too large in our tests."], "structure": {"cell": {"a": 5.08, "b": 5.088, "c": 8.75, "alpha": 74.18, "beta": 73.13, "gamma": 60.17}, "sites": [["Hf", "1a", 0, 0, 0], ["Hf", "1a", 0.132, 0.1095, 0.6226], ["Hf", "1a", 0.5319, 0.5015, 0.4935], ["Ta", "1a", 0.6709, 0.6075, 0.1222], ["Mn", "1a", 0.0717, 0.5488, 0.8117], ["Mn", "1a", 0.0924, 0.5565, 0.3074], ["Mn", "1a", 0.1023, 0.044, 0.3049], ["Mn", "1a", 0.3311, 0.3087, 0.0606], ["Mn", "1a", 0.564, 0.5659, 0.8137], ["Mn", "1a", 0.5664, 0.0542, 0.8133], ["Mn", "1a", 0.589, 0.0682, 0.3082], ["Mn", "1a", 0.8318, 0.8051, 0.5595]], "relaxed_in": "r²SCAN", "before_relaxation": {"source": "a guess, made by putting other elements into a structure that a learned potential had relaxed, and scaling its cell", "space_group": "R3m", "cell": {"a": 4.916, "c": 24.091}, "sites": [["Hf", "3a", 0, 0, 0], ["Hf", "3a", 0, 0, 0.1255], ["Hf", "3a", 0, 0, 0.5013], ["Ta", "3a", 0, 0, 0.6255], ["Mn", "3a", 0, 0, 0.3129], ["Mn", "3a", 0, 0, 0.813], ["Mn", "9b", 0.1661, 0.8339, 0.8979], ["Mn", "9b", 0.1677, 0.8323, 0.3948]]}}, "values": {"formation_energy_eV_per_atom": -0.138, "energy_above_hull_meV_per_atom": 27, "cohesive_energy_eV_per_atom": 4.54, "band_gap_eV": 0.0, "states_at_fermi_level_per_eV_per_atom": 0.7, "unenhanced_sommerfeld_coefficient_mJ_per_K2_per_mol_of_atoms": 1.66, "density_g_per_cm3": 10.35, "volume_Å3_per_atom": 15.46, "magnetic_order": "antiferromagnetic", "kind_of_order_is_decided_in_this_method": true, "net_moment_μB_per_formula_unit": 0.0, "formation_energy_with_spin_orbit_eV_per_atom": -0.142, "band_gap_with_spin_orbit_eV": 0.0, "states_at_fermi_level_with_spin_orbit_per_eV_per_atom": 0.71, "dimensions_of_bonding": 3, "is_polar": true, "nearest_neighbours_Å": {"Mn–Mn": 2.48, "Ta–Mn": 2.86, "Hf–Mn": 2.88}, "neighbours": {"Hf1": "12 Mn at 2.88 to 3.03 Å, 3 Ta (1 at 3.01, 1 at 3.02 and 1 at 3.31 Å) and 1 Hf at 3.12 Å", "Hf2": "12 Mn at 2.89 to 3.04 Å and 4 Hf at 3.04 to 3.29 Å", "Hf3": "12 Mn at 2.89 to 3.08 Å, 3 Hf (1 at 3.04, 1 at 3.05 and 1 at 3.29 Å) and 1 Ta at 3.07 Å", "Ta": "12 Mn at 2.86 to 3.06 Å and 4 Hf at 3.01 to 3.31 Å", "Mn1, Mn5 and Mn6": "6 Mn at 2.49 to 2.60 Å, 1 Ta at 2.87 to 3.01 Å and 5 Hf at 2.95 to 3.08 Å [icosahedron]", "Mn2, Mn3 and Mn7": "6 Mn at 2.48 to 2.60 Å, 2 Ta at 2.92 to 3.02 Å and 4 Hf at 2.88 to 3.04 Å [icosahedron]", "Mn4": "6 Mn at 2.48 to 2.57 Å, 3 Ta (1 at 2.86, 1 at 3.03 and 1 at 3.06 Å) and 3 Hf (1 at 2.90, 1 at 3.02 and 1 at 3.03 Å) [icosahedron]", "Mn8": "6 Mn at 2.53 to 2.60 Å and 6 Hf (2 at 2.89, 2 at 3.03 and 2 at 3.04 Å) [icosahedron]"}, "lowest_mixture_of_other_formulas": [{"formula": "HfMn2", "space_group": "P6_3/mmc", "share_of_atoms": 0.75, "formation_energy_eV_per_atom": -0.192, "structure_is_from": "the Materials Project"}, {"formula": "TaMn", "space_group": "Pm-3m", "share_of_atoms": 0.167, "formation_energy_eV_per_atom": -0.131, "structure_is_by_analogy": true}, {"formula": "Mn", "share_of_atoms": 0.083}], "energy_above_that_mixture_meV_per_atom": 27}, "notes_on_the_results": {"notes": ["The crystal's relaxation began in space group R3m with 12 atoms in the primitive cell, and didn't keep that symmetry."]}, "run_times": {"relaxation_and_ground_state": ["The learned potential PET-OMat, first guess at the structure, which DFT may not use (12 atoms): 7 s on 4 vCPUs (Intel Xeon).", "r²SCAN single point, 5 runs (12 atoms, spin-polarised): from 77 s to 3.1 min (both of those: 196 k-points, light settings) on 4 vCPUs (Intel Xeon), summing to 12 min.", "r²SCAN relaxation, 11 runs (spin-polarised): from 37 s (12 atoms, 242 k-points, 6 steps) to 6.2 min (24 atoms, 120 k-points, 7 steps) on 16 vCPUs, summing to 21 min.", "r²SCAN single point, 22 runs (12 atoms): from 24 s (49 k-points, spin-polarised) to 2.7 min (196 k-points, spin-polarised, light settings) on 4 vCPUs (Intel Xeon), summing to 21 min.", "r²SCAN single point, 57 runs (spin-polarised): from 13 s (12 atoms, 196 k-points, light settings) to 3.5 min (24 atoms, 128 k-points, light settings) on 16 vCPUs, summing to 46 min.", "r²SCAN single point with band energies, 2 runs (24 atoms, 240 k-points, spin-polarised): 5.0 min (bands at 181 k-points) and 10 min (bands at 182 k-points) on 16 vCPUs (Intel Xeon).", "r²SCAN single point with density of states (24 atoms, 54 k-points, 432-point k-mesh for the density of states, spin-polarised): 3.0 min on 16 vCPUs (Intel Xeon).", "r²SCAN+SOC single point with density of states (24 atoms, 54 k-points, 432-point k-mesh for the density of states): 10 min on 16 vCPUs (Intel Xeon).", "Together these used 28 vCPU-hours."]}}